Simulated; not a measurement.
{"formula": "GeIrSe", "space_group": "P2_1", "property": "point defect", "of": {"defect": "Cl on Se's site", "site": ["Se", "2a", 0.3368, 0.2591, 0.9382]}, "method": {"name": "DD-RSH-CAM supercell at one k-point, with the atoms held where r²SCAN left them after a search in PBEsol, and corrected for its size", "program": "VASP 6.6.1, with our DFT code for the band gap and the permittivities, our DFT code for the step to the valence-band top, and pydefect 0.10.1 for the correction", "known_error": "Seventeen donors' levels were 0.19 eV from measured ones on average, but the six deeper than 0.1 eV were 0.4 off and the worst 1.7. Any check of this hybrid's levels against measurement, here or in the notes, used r²SCAN's step from the supercell's highest filled level to the valence-band top. None was repeated with the hybrid's own step, which is used here. That step is calculated in our DFT code, and is taken to be the same in VASP."}, "notes": ["Charges from +1 to −1 were calculated, in a supercell of 72 atoms whose images lie 11.5 Å apart. There, at one mean-value k-point, away from Γ, VASP relaxed twelve defect structures with PBEsol, and then, with r²SCAN, the best at each charge that the defect held. A relaxation stops, often at its first step in the second functional, once it is predicted to gain under 4 meV more in the first or 8 meV in the second, and that gain is counted. One that runs out of steps may have up to 50 meV left. The size correction (after Kumagai and Oba) uses a static permittivity of 24 to 25 by axis. Of two sites it is on the one that is lowest at a charge of +1, by 0.30 eV in PBEsol. Its other charges were started only there, and on another site its levels may differ.", "Only the nearest neighbours are listed, so longer bonds may be left out.", "The remaining notes are on the crystal's structure and ground state.", "With spin–orbit coupling a gap in r²SCAN is usually too narrow, so it needn't be nearer the real one than the gap without."], "caution": "Some of these results are doubtful; see the notes after them.", "values": {"host_band_gap_eV": 1.15, "stable_charges": [1, 0, -1], "transition_levels": [{"charges": "+1/0", "above_valence_band_eV": 0.54, "below_conduction_band_eV": 0.61}, {"charges": "0/-1", "above_valence_band_eV": 0.65, "below_conduction_band_eV": 0.5}]}, "structure": {"cell": {"a": 6.167, "b": 6.13, "c": 6.267, "beta": 113.92}, "sites": [["Ge", "2a", 0.1481, 0, 0.1285], ["Ge", "2a", 0.345, 0.494, 0.4279], ["Ir", "2a", 0.2708, 0.139, 0.5432], ["Ir", "2a", 0.2771, 0.64, 0.0442], ["Se", "2a", 0.1539, 0.7529, 0.6243], ["Se", "2a", 0.3368, 0.2591, 0.9382]], "relaxed_in": "r²SCAN", "starting_structure": "a calculated one from the Alexandria database"}, "ground_state": {"method": "r²SCAN", "program": "our DFT code", "energy_above_hull_meV_per_atom": 43, "magnetic_order": "none"}, "notes_on_the_results": {"notes": ["VASP then ran DD-RSH-CAM on three of the defect's structures and on the perfect cell, with the atoms held. Those are the states that were stable in r²SCAN or might become so, and the hybrid hasn't tested any other charge. The valence-band top is the perfect cell's highest level, moved by DD-RSH-CAM's own step from its k-point to the true top, and the gap of 1.1 eV is DD-RSH-CAM's by our DFT code. These values leave out spin–orbit coupling, which narrows the ground state's gap by 0.14 eV. The step from the perfect cell's highest filled level to the valence-band top is 0.09 eV, by two DD-RSH-CAM runs in our DFT code on r²SCAN's structures: the perfect supercell at its one k-point, and the crystal's own cell on a k-mesh. Having only one k-point shifts that level, usually downwards through the exact exchange, and counting the step from it cancels that error. DD-RSH-CAM's share of exact exchange falls from 100% at short range to 6% at long range, which is the inverse of the crystal's electronic permittivity, and is half way between at 0.3 Å. Where a band edge is made of d levels whose shell isn't full, DD-RSH-CAM's gap can be far too wide: by 1 to 3 eV in the monoxides from MnO to NiO (Liu et al., 2020, J. Phys.: Condens. Matter 32, 015502). In our tests it is 0.7 eV too wide in TiO₂, whose shell is empty, and in LiCoO₂, whose cobalt has no moment, it is 6.5 eV where HSE06 gives 4.2.", "As the Fermi level rises through the gap, the defect's charge goes from +1 to 0, then −1. (+1/0) lies 0.54 eV above the valence-band top and 0.61 eV below the conduction-band bottom. (0/−1) lies 0.65 eV above the valence-band top and 0.50 eV below the conduction-band bottom.", "Counting from the valence-band top, the study from r²SCAN's energies, in HSE06's gap of 1.4 eV, has (+1/0) at 0.74 eV; (0/−1) at 0.87 eV. That puts (+1/0) 0.61 eV and (0/−1) 0.49 eV below HSE06's conduction-band bottom.", "At a charge of +1, it has 3 Ir at 2.42 to 2.52 Å and 1 Ge at 2.67 Å, where Se had 3 Ir at 2.45 to 2.49 Å and 1 Ge at 2.53 Å. At a charge of 0, with one unpaired electron and 63% of the atoms' spin on two Ir, it has 3 Ir at 2.53 to 2.56 Å and 1 Ge at 2.63 Å, where Se had 3 Ir at 2.45 to 2.49 Å and 1 Ge at 2.53 Å. At a charge of −1, it has 3 Ir at 2.53 to 2.74 Å and 1 Ge at 2.57 Å, where Se had 3 Ir at 2.45 to 2.49 Å and 1 Ge at 2.53 Å.", "The charge 0 is stable by only 0.05 eV, which is within this method's error, so it may not be stable at all.", "The remaining notes are on the crystal's structure and ground state.", "The crystal lies 43 meV per atom above another structure of this formula, one built by analogy with a form of IrGeAs, in space group P2_1/c.", "At its size, the gap in r²SCAN is typically 20 to 40% too narrow, by our tests, and can be under half the real one."]}, "run_times": {"this_property": ["Our DFT code, r²SCAN DFPT permittivity and Born charges with their ground state (12 atoms, 5×5×5 k-mesh, further k-points of its own for the field's response): 2.0 min on 16 vCPUs (Intel Xeon).", "Our DFT code, RPA@r²SCAN dielectric matrix at one q-point with its ground state (12 atoms, 4 k-points, 903 empty bands, 150 eV screening cutoff): 26 s on 16 vCPUs (AMD EPYC).", "Our DFT code, DD-RSH-CAM single point (12 atoms, 72 k-points): 3.8 min on 16 vCPUs (Intel Xeon).", "Our DFT code, DD-RSH-CAM's screened stand-in single point with band energies (12 atoms, 72 k-points, bands at 7 k-points): 5.1 min on 16 vCPUs (Intel Xeon).", "Our DFT code, r²SCAN single point (12 atoms, 48 k-points): 11 s on 4 vCPUs (AMD EPYC).", "Our DFT code, HSE06 single point with band energies (12 atoms, 72 k-points, bands at 7 k-points): 3.8 min on 16 vCPUs (AMD EPYC).", "Our DFT code, r²SCAN single point with band energies (12 atoms, 96 k-points, bands at 4 k-points): 20 s on 4 vCPUs (AMD EPYC).", "Our DFT code, r²SCAN DFPT Γ-point phonons, permittivity and Born charges with their ground state (12 atoms, 5×5×5 k-mesh, further k-points of its own for the field's response): 2.1 min on 16 vCPUs (AMD EPYC).", "pydefect, finite-size charge corrections, 13 runs: 2 to 3 s each on 4 vCPUs (AMD EPYC), summing to 35 s.", "Our DFT code, DD-RSH-CAM single point of the perfect supercell for the step to the valence-band top (72 atoms, 1 k-point): 44 s on 16 vCPUs (Intel Xeon).", "Our DFT code, DD-RSH-CAM single point with band edges for the step to the valence-band top (12 atoms, 100 k-points): 47 s on 16 vCPUs (Intel Xeon).", "Its runs, timed or not, include those on the perfect crystal, and the semilocal search for the defect's structures."]}}